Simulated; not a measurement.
{"material": "amorphous SiO₂/largely crystalline HfO₂ with an oxide layer of 75% Gd and 25% Dy", "family": "dipole layers between amorphous silica and largely crystalline hafnia", "design": {"dopant": "Dy", "codopant": "Gd", "share": 75}, "added_cations_1e14_per_cm2": {"Dy": 1.81, "Gd": 5.44}, "method": "Learned potentials made this structure. NEP89 quenched the two films, and PET-MAD relaxed them, and then, with every mass set to 25 u, melted the middle of the stack at 5000 K, held it at 3200 K for 4.5 ps, cooled it to 1400 K in 9 ps and then to 100 K, and relaxed it. r²SCAN in VASP at 420 eV (PAW, Γ point, dipole correction) then relaxed it for up to 12 steps, towards 0.12 eV/Å. Atoms tagged 0 stayed where the potentials put them, and those tagged 2 moved as one body. A threshold shift is the vacuum step of a blank, which is the same stack with a layer of HfO₂, less this stack's. The learned potential is poor for open 4f shells, so it melted Y in place of Dy, and only the DFT relaxation tells the two apart. There Dy is trivalent, with its 4f electrons held in the core, so their levels are left out of the gap. The learned potential is poor for open 4f shells, so it melted Y in place of Gd, and only the DFT relaxation tells the two apart. There Gd is trivalent, with its 4f electrons held in the core, so their levels are left out of the gap. Our DFT code has no PAW file of Eu, Gd or Yb with 4f in the core, so VASP calculated these cells. The undoped ones are our DFT code's.", "check_against_measurements": "This method missed its check: for six elements, differences between mean shifts were 0.32 V off, where 0.25 was allowed and predicting no change gives 0.44. That supports a large change's direction, and not its size. The other quantities are unchecked. Measured with Dy alone, in other stacks: about −0.25 V from a 1 nm cap, of which an unknown share reached the interface (Van Elshocht et al., Journal of Vacuum Science and Technology B 27, 209, 2009). Measured with Gd alone, in other stacks: about −0.35 V from a cap of unknown dose, though +0.11 V without the gate's silicon overlayer (Caraveo-Frescas et al., Applied Physics Letters, 2012).", "limits": "There is no silicon channel, gate metal or fixed charge, and the layer was put at the interface by hand. The potentials have no explicit long-range electrostatics. PET-MAD's energies favour large dipoles more than r²SCAN's do, so it probably exaggerates differences between layers. The slab's free faces can set its gap. The melt's height is fixed by an assumed volume for each oxide, which the added thickness mostly repeats.", "note": "This is one small glass. Its step scatters from glass to glass by 0.6 to 1.2 V, depending on the layer, so only the mean of many is a prediction. A state's shares are of its weight inside VASP's PAW spheres, and another division would give other shares.", "caution": "Some of these results are doubtful; see the notes after them.", "zero_of_the_shifts": "The blank only adds HfO₂ to HfO₂, which should shift nothing, yet its vacuum step lies 0.26 ± 0.05 V from that of the stack with no layer, for an unknown cause. So the zero of these shifts is unsure by about that much, and those from the blank were mostly more negative than the measured ones.", "threshold_shift_of_all_cells_V": {"mean": -0.475, "standard_error": 0.069, "cells": 128, "mean_from_the_stack_with_no_layer": -0.21}, "r2SCAN": {"vacuum_step_hafnia_less_silica_eV": -0.808, "slab_gap_eV": 3.647, "highest_filled_state_shares": {"Si": 0.0, "O": 0.89, "Hf": 0.06, "Gd": 0.05, "Dy": 0.0}, "lowest_empty_state_shares": {"Si": 0.11, "O": 0.35, "Hf": 0.3, "Gd": 0.16, "Dy": 0.08}, "threshold_shift_V": -0.044, "largest_force_left_eV_per_angstrom": 0.432, "dopants": {"Dy": {"effective_coordination_number": 4.53, "oxygen_bond_angstrom": 2.205, "share_of_its_oxygens_on_Si": 0.3, "share_of_its_oxygens_on_Hf": 0.6}, "Gd": {"effective_coordination_number": 5.27, "oxygen_bond_angstrom": 2.28, "share_of_its_oxygens_on_Si": 0.41, "share_of_its_oxygens_on_Hf": 0.63}}, "Si_O_Si_bridges": 40, "oxygens_on_one_Si": 15, "O_O_bonds": 0}, "structure_from_the_learned_potentials": {"cell_angstrom": [10.5, 10.5, 29.0], "elements": "Si O Si O O O O O O Si O O O O Si Si O Si O Si O O O O Si O Si Si O O Si O O Si Si Si O O O Si O Si O O O Si Si Si Si O O O O O O O O O O O Si Si O O Si O O Si O O O O O O O Hf Hf O O Hf O O O Hf O O Hf O Hf O O Hf O Hf O O Hf Hf O O Hf O O Hf O O O O Hf Hf Hf O O O O O Hf O Hf O O O O O O O O Hf Hf O O O Hf Hf Hf O O O O O O Hf Hf O O O Gd O Dy O Gd O O O O Dy Gd O O Gd Gd O Gd O", "tags": "00010100001101010001111001111001111101100101001000011001000111011110001111212111112121212121211111221211212122221112212222211211122122121222122211111111111111111111", "positions_angstrom": [[9.522, 5.212, 6.31], [1.116, 10.161, 7.52], [8.882, 2.516, 6.303], [2.417, 1.944, 11.73], [2.77, 6.05, 5.477], [4.648, 10.372, 11.328], [8.828, 3.955, 5.526], [6.67, 3.954, 8.876], [2.35, 8.626, 5.595], [1.227, 9.735, 5.93], [1.536, 1.735, 15.439], [9.373, 5.246, 12.587], [7.623, 1.512, 6.036], [4.265, 8.358, 9.87], [9.323, 7.994, 6.249], [3.389, 4.424, 9.057], [2.025, 3.406, 5.215], [4.542, 7.228, 8.76], [2.175, 1.933, 7.265], [5.576, 4.01, 14.663], [8.261, 2.889, 12.276], [0.877, 1.788, 9.515], [4.395, 0.371, 15.9], [5.944, 7.46, 7.942], [6.15, 8.318, 6.562], [5.004, 4.905, 15.912], [2.192, 8.578, 12.957], [10.22, 7.871, 9.325], [2.866, 0.134, 9.272], [8.635, 5.38, 7.677], [1.447, 2.0, 5.808], [8.532, 1.061, 10.451], [6.202, 2.234, 10.769], [6.113, 9.742, 11.713], [9.286, 3.982, 11.611], [1.504, 2.746, 10.724], [1.71, 0.561, 5.087], [4.258, 3.092, 9.281], [6.015, 8.421, 12.582], [3.375, 7.465, 6.045], [9.518, 6.581, 5.467], [7.489, 1.674, 11.559], [7.717, 8.217, 6.142], [4.286, 5.756, 9.409], [3.365, 7.484, 7.671], [2.111, 4.739, 6.191], [0.882, 3.216, 15.37], [8.258, 4.146, 8.652], [6.875, 0.624, 7.202], [3.033, 4.495, 7.486], [9.944, 7.774, 7.755], [6.95, 0.454, 12.483], [0.275, 3.389, 11.568], [5.924, 9.937, 6.654], [8.842, 2.826, 7.901], [9.542, 9.206, 9.871], [4.935, 7.755, 5.59], [0.576, 4.932, 6.689], [10.242, 9.147, 5.561], [0.469, 6.886, 10.212], [8.261, 10.183, 9.65], [5.783, 2.679, 9.291], [5.98, 1.523, 8.194], [2.959, 7.099, 13.072], [3.468, 9.679, 10.439], [8.871, 4.375, 10.106], [0.712, 8.232, 13.512], [1.67, 0.915, 8.418], [10.326, 1.927, 5.931], [8.086, 10.448, 8.047], [2.135, 4.132, 10.038], [2.283, 9.167, 11.434], [4.882, 1.142, 20.249], [10.035, 1.275, 18.13], [1.346, 4.814, 23.908], [8.369, 5.429, 18.264], [8.352, 6.259, 22.378], [7.005, 1.627, 18.153], [5.134, 8.062, 15.553], [10.124, 7.923, 19.71], [8.158, 7.413, 15.484], [1.286, 1.186, 20.27], [6.594, 2.424, 21.902], [10.262, 2.446, 19.825], [1.34, 2.371, 23.845], [2.93, 6.115, 18.228], [3.095, 3.667, 23.484], [1.257, 6.53, 20.18], [6.596, 3.674, 23.489], [6.861, 4.487, 19.136], [4.849, 10.065, 23.905], [3.215, 2.479, 19.779], [10.093, 7.666, 21.887], [1.193, 10.438, 18.147], [7.895, 10.215, 16.462], [9.819, 9.202, 18.08], [8.306, 0.023, 18.634], [3.459, 9.245, 15.896], [6.599, 10.393, 22.091], [8.352, 10.071, 23.902], [6.268, 2.749, 19.828], [3.099, 5.138, 22.093], [9.766, 3.135, 15.079], [3.034, 7.665, 19.534], [10.096, 10.393, 22.081], [8.115, 4.398, 16.682], [3.094, 2.416, 21.897], [8.377, 6.585, 20.169], [4.85, 1.008, 22.382], [10.099, 8.92, 23.471], [1.347, 1.005, 22.37], [10.088, 2.42, 21.891], [1.642, 3.911, 14.09], [6.866, 6.934, 17.94], [6.476, 9.406, 18.475], [8.348, 2.378, 23.854], [4.85, 6.256, 22.381], [4.63, 3.882, 20.323], [3.101, 8.919, 23.475], [6.61, 7.672, 21.896], [3.103, 7.665, 21.892], [3.101, 10.389, 22.084], [4.843, 4.817, 23.913], [6.409, 5.203, 13.801], [1.487, 9.316, 16.471], [1.349, 7.623, 23.84], [4.677, 2.821, 18.202], [1.11, 5.147, 18.376], [6.876, 8.457, 16.496], [8.359, 7.628, 23.853], [6.598, 5.144, 22.099], [3.703, 8.918, 18.039], [8.347, 1.012, 22.376], [1.348, 6.251, 22.374], [6.766, 7.862, 19.816], [4.842, 2.374, 23.858], [8.416, 1.463, 20.239], [4.854, 7.624, 23.851], [8.348, 4.822, 23.909], [10.098, 5.138, 22.088], [4.905, 6.98, 20.075], [6.604, 8.921, 23.481], [10.095, 3.668, 23.48], [1.35, 10.065, 23.895], [6.951, 9.495, 10.303], [1.602, 3.667, 19.633], [4.923, 5.024, 18.044], [6.69, 2.886, 15.002], [10.289, 8.075, 15.606], [2.965, 9.624, 13.943], [1.008, 5.758, 13.11], [1.14, 4.068, 16.765], [8.399, 9.132, 20.148], [9.744, 4.204, 19.057], [0.016, 6.099, 14.974], [8.161, 2.132, 16.191], [2.991, 1.846, 13.799], [4.422, 3.381, 13.766], [10.145, 6.624, 18.032], [5.095, 6.894, 13.665], [8.534, 5.129, 14.668], [2.782, 1.087, 18.262], [4.921, 0.601, 17.959], [1.412, 9.01, 19.585]]}, "structure_after_r2SCAN": {"cell_angstrom": [10.5, 10.5, 29.0], "elements": "Si O Si O O O O O O Si O O O O Si Si O Si O Si O O O O Si O Si Si O O Si O O Si Si Si O O O Si O Si O O O Si Si Si Si O O O O O O O O O O O Si Si O O Si O O Si O O O O O O O Hf Hf O O Hf O O O Hf O O Hf O Hf O O Hf O Hf O O Hf Hf O O Hf O O Hf O O O O Hf Hf Hf O O O O O Hf O Hf O O O O O O O O Hf Hf O O O Hf Hf Hf O O O O O O Hf Hf O O O Gd O Dy O Gd O O O O Dy Gd O O Gd Gd O Gd O", "tags": "00010100001101010001111001111001111101100101001000011001000111011110001111212111112121212121211111221211212122221112212222211211122122121222122211111111111111111111", "positions_angstrom": [[9.522, 5.212, 6.31], [1.116, 10.161, 7.52], [8.882, 2.516, 6.303], [2.479, 2.056, 11.709], [2.77, 6.05, 5.477], [4.727, 10.433, 11.211], [8.828, 3.955, 5.526], [6.67, 3.954, 8.876], [2.35, 8.626, 5.595], [1.227, 9.735, 5.93], [1.132, 2.266, 15.634], [9.36, 5.408, 12.393], [7.623, 1.512, 6.036], [4.269, 8.381, 9.846], [9.323, 7.994, 6.249], [3.372, 4.433, 9.057], [2.025, 3.406, 5.215], [4.542, 7.228, 8.76], [2.175, 1.933, 7.265], [5.384, 4.558, 14.463], [8.241, 2.954, 12.3], [0.891, 1.763, 9.54], [4.046, 1.157, 15.518], [5.944, 7.46, 7.942], [6.15, 8.318, 6.562], [4.795, 5.692, 15.548], [2.002, 9.118, 12.809], [10.257, 7.93, 9.317], [2.993, 0.216, 9.128], [8.635, 5.38, 7.677], [1.447, 2.0, 5.808], [8.548, 1.13, 10.437], [6.206, 2.269, 10.766], [6.16, 9.802, 11.686], [9.282, 4.015, 11.61], [1.487, 2.779, 10.719], [1.71, 0.561, 5.087], [4.246, 3.11, 9.283], [6.047, 8.504, 12.569], [3.375, 7.465, 6.045], [9.518, 6.581, 5.467], [7.502, 1.733, 11.553], [7.717, 8.217, 6.142], [4.261, 5.768, 9.419], [3.365, 7.484, 7.671], [2.111, 4.739, 6.191], [0.674, 3.827, 15.322], [8.258, 4.146, 8.652], [6.875, 0.624, 7.202], [3.033, 4.495, 7.486], [9.944, 7.774, 7.755], [6.976, 0.513, 12.48], [0.252, 3.37, 11.591], [5.924, 9.937, 6.654], [8.842, 2.826, 7.901], [9.626, 9.294, 9.834], [4.935, 7.755, 5.59], [0.576, 4.932, 6.689], [10.242, 9.147, 5.561], [0.485, 6.973, 10.27], [8.312, 10.238, 9.646], [5.77, 2.687, 9.286], [5.98, 1.523, 8.194], [2.65, 7.596, 13.088], [3.538, 9.774, 10.328], [8.903, 4.339, 10.082], [0.466, 9.126, 13.242], [1.67, 0.915, 8.418], [10.326, 1.927, 5.931], [8.086, 10.448, 8.047], [2.087, 4.165, 10.008], [2.24, 9.41, 11.221], [4.764, 2.095, 19.91], [9.839, 2.27, 17.781], [1.245, 5.808, 23.546], [8.264, 6.328, 17.936], [8.25, 7.253, 22.016], [6.874, 2.523, 17.906], [5.106, 8.81, 15.345], [10.068, 8.912, 19.326], [8.141, 8.216, 15.229], [1.182, 2.192, 19.94], [6.493, 3.418, 21.54], [10.161, 3.401, 19.483], [1.238, 3.365, 23.484], [2.783, 7.093, 17.861], [2.993, 4.661, 23.122], [1.142, 7.496, 19.827], [6.495, 4.668, 23.127], [6.783, 5.394, 18.827], [4.748, 11.059, 23.543], [3.078, 3.371, 19.42], [9.992, 8.66, 21.525], [1.015, 11.493, 17.499], [7.725, 11.124, 16.154], [9.716, 10.2, 17.714], [8.194, 0.937, 18.361], [3.383, 9.889, 15.674], [6.498, 11.388, 21.73], [8.25, 11.065, 23.541], [6.13, 3.679, 19.496], [2.998, 6.132, 21.731], [9.608, 3.903, 14.881], [2.903, 8.636, 19.198], [9.994, 11.387, 21.719], [7.923, 5.276, 16.36], [2.992, 3.41, 21.535], [8.283, 7.519, 19.806], [4.748, 2.002, 22.021], [9.998, 9.914, 23.109], [1.245, 1.999, 22.008], [9.986, 3.414, 21.529], [1.566, 4.246, 14.014], [6.78, 7.822, 17.612], [6.404, 10.294, 18.148], [8.246, 3.372, 23.492], [4.748, 7.25, 22.019], [4.498, 4.824, 19.908], [2.999, 9.913, 23.113], [6.508, 8.666, 21.534], [3.001, 8.659, 21.53], [3.0, 11.384, 21.722], [4.742, 5.811, 23.551], [6.33, 5.606, 13.564], [1.426, 10.015, 16.152], [1.247, 8.617, 23.478], [4.519, 3.737, 17.831], [1.002, 6.093, 18.072], [6.852, 9.314, 16.182], [8.257, 8.622, 23.491], [6.497, 6.138, 21.737], [3.71, 9.783, 17.722], [8.246, 2.006, 22.014], [1.247, 7.245, 22.012], [6.668, 8.765, 19.476], [4.74, 3.368, 23.496], [8.339, 2.384, 19.922], [4.753, 8.618, 23.489], [8.247, 5.816, 23.548], [9.996, 6.132, 21.727], [4.798, 7.903, 19.73], [6.503, 9.915, 23.119], [9.993, 4.662, 23.118], [1.248, 11.059, 23.533], [7.039, 9.513, 10.316], [1.517, 4.623, 19.291], [4.809, 5.975, 17.778], [6.224, 3.321, 15.045], [10.284, 8.758, 15.266], [2.887, 10.145, 13.705], [1.007, 6.026, 12.782], [1.004, 4.837, 16.562], [8.322, 10.04, 19.812], [9.658, 5.185, 18.764], [0.03, 6.779, 14.551], [8.013, 2.946, 15.983], [2.883, 2.337, 13.829], [4.203, 4.005, 13.538], [10.044, 7.56, 17.643], [4.795, 7.231, 13.714], [8.437, 5.99, 14.369], [2.67, 1.926, 17.975], [4.827, 1.527, 17.534], [1.322, 9.964, 19.081]]}, "notes_on_the_results": {"known_limit": "Where our DFT code holds a lanthanide's 4f shell in the core, it uses pslibrary's PAW files with an added f projector. That projector was set by agreement with VASP, so a repeat in VASP isn't wholly independent. "}, "run_times": ["melt and quench of 2 cells with the learned potential PET-MAD, 64 runs (164 atoms): 1,963 to 4,196 s each on 4 vCPUs (AMD EPYC, Intel Xeon).", "r²SCAN relaxation in VASP, 128 runs (164 atoms): 984 to 3,728 s each on 16 vCPUs (AMD EPYC, Intel Xeon).", "HSE06 single point in VASP, 4 runs (164 atoms): 1,331 to 1,927 s each on 16 vCPUs (AMD EPYC, Intel Xeon)."]}